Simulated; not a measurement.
{"reaction": "[Sc(H₂O)₇]³⁺ + C₃H₂O₄²⁻ ⇌ [Sc(C₃H₂O₄)(H₂O)₄]⁺ + 3 H₂O", "what": "Binding of C₃H₂O₄²⁻, to give Sc(III) with 1 × malonate, at a net charge of +1", "ligand": {"name": "malonate", "as_a_neutral_molecule": "C₃H₄O₄", "SMILES_without_its_movable_protons,_and_with_its_donors_numbered": "[O-:1]C(=[O:2])CC([O-:3])=[O:4]"}, "about": "An equilibrium in water at 25 °C and infinite dilution, of the sort that decides what wet etches, cleans and polishes dissolve and keep in solution. A complex here has one central atom, and is given in its lowest form found, with whatever number of bound waters that has. Ions and ligands are crossed to fill series, so many of these species would really precipitate, polymerise or react further, or form too slowly to be seen, and none of that is considered.", "series": ["Binding of C₃H₂O₄²⁻, to give M(III) with 1 × malonate, at a net charge of +1", "Binding of L, with a charge of −2, to give Sc(III) with 1 × L, at a net charge of +1", "Binding of C₃H₂O₄²⁻, to give Sc(III) with n × malonate, at a net charge of +3 − 2n"], "method": {"solvent": "There are two models of the water, both inside a continuum. The fuller one gives each solute 12 explicit outer waters, beyond any that are bound to its centre. The other has no outer waters. The continuum has no hydrogen bonds, and hydrates small or highly charged ions too weakly, so without outer waters a reaction that neutralises charge is often too favourable by many powers of ten.", "structures": "The learned potential OrbMol-v2, with a cheap continuum and corrections from DFT, searched the number of bound waters, the donors, the protons' places, the shape and the conformation. The lowest forms were then relaxed in B3LYP-D4 by PySCF, in C-PCM water with SMD's radii, with def2-SVP on H to F, def2-TZVP on heavier atoms (less the main groups' f functions), and diffuse functions on N, chalcogens and halogens. They were ranked by their free energy in ωB97M-V, the main method, less 8 kJ/mol for each bound water, which is our estimate of its gain from outer waters. The lowest was given outer waters, as were any close second and any likely form with one or two more bound waters, which may last only among outer ones. The lowest of those was then taken, by that method and the potential's vibrations, or by DFT's own where those were in doubt. It's used in every method. The model with no outer waters uses the form from which that cluster was begun, which needn't be its own lowest. Except under its clusters, a species is described below as it is with no outer waters.", "outer_waters": "The learned potential searched about 250 arrangements of the outer waters on that form, and B3LYP-D4 relaxed the whole of the likeliest cluster in which the solute keeps its protons and ligands. Its vibrations are from one-sided differences of DFT's forces, less the potential's estimate of their anharmonic error. A solute X has the chemical potential of X(H₂O)₁₂, less that of (H₂O)₁₂ at a twelfth of the liquid's concentration. One minimum so stands for the liquid's many arrangements. Bound waters may come off as it relaxes, which leaves more than 12 outer ones, and those further ones are subtracted at water's own chemical potential. The solute's conformation isn't searched again among the waters, so it may keep an inner hydrogen bond that they would really open. A free ligand, or an ion with only water's ligands, usually has the mean of two or three independent searches. Any CCSD(T) value with outer waters is ωB97M-V's, plus what CCSD(T) changes in the reaction without them, in which each proton is for this counted as H₃O⁺ less H₂O. There is none if a species has another form among the waters.", "free_energies": "All methods share the terms for nuclear motion: a rigid rotor with B3LYP-D4's unscaled harmonic vibrations, from differences of its forces, with Grimme's free-rotor entropy for modes under about 100 cm⁻¹. Small imaginary wavenumbers, which waters' nearly free turns often give, count as real. The terms include the spin's multiplicity and the symmetry number, which for a complex and its clusters is that of its donors on the nearest ideal polyhedron, halved if it's chiral and its ligand isn't. A linear complex has the whole molecule's, if that is larger. Other forms, conformers and orbital degeneracy aren't counted. Solutes are at 1 mol/L, and water is the pure liquid.", "energies": "Final energies are single points by PySCF, in the def2-TZVPD basis with density fitting, in SMD's continuum of water at 25 °C, with SMD18's radii for Br and I and at least 2 Å for each metal. Elements past Kr have def2's scalar-relativistic core potentials, and there is no other relativity, no spin–orbit coupling and no counterpoise correction. The second continuum is C-PCM, with 1.2 times the van der Waals radii (1.32 Å for H, and at least 2.4 Å for metals) and no surface tensions. The values in a vacuum are on the same structures. There most ions with two or more negative charges don't bind their last electrons, which only the basis holds in. CCSD(T) is a composite estimate of its basis limit in a vacuum, with ωB97M-V's solvation energy added: Hartree–Fock in quadruple zeta, MP2's correlation extrapolated from triple and quadruple zeta (both by PySCF), and Psi4's DLPNO-CCSD(T) less its local MP2 in triple zeta, with its normal cut-offs, but for a tight one on pairs and looser ones on triples. The bases are jun-cc-pV(n+d)Z for H, B to F and Al to Cl, cc-pwCVnZ for the d block, and aug-cc-pwCVnZ less its highest diffuse shell for the heavier p block, with core potentials from Cu on. The d block's outer cores and the heavier p block's d shells are correlated, and other cores are frozen. On 14 small reactions of ours, the local approximation was 0.014 eV (0.6% of their mean size) from canonical CCSD(T) on average, and at most 0.04 eV (3%), and bound every complex a little too weakly.", "water": "With outer waters, a water molecule's chemical potential is the step from (H₂O)₁₂ to (H₂O)₁₃, by the means of about 16 searches of each. Without them, it's that of one molecule in the continuum, at 55.34 mol/L.", "properties": "Charges, spins and Wiberg's bond orders are of ωB97M-V's orbitals in SMD, in intrinsic atomic orbitals that are built on the free atoms' Hartree–Fock orbitals. The frontier levels are that calculation's too, where the lowest empty one is often a diffuse state, and the dipole is about the centre of mass.", "tests": "Of 464 species that were searched again with twice the starts, 13 came out over 14 kJ/mol lower with outer waters, which is 2.5 powers of ten in a constant, and 13 as much higher. The largest fall was 25 kJ/mol. Of 925 searches of outer waters on ions that had several, 1 ended over 25 kJ/mol above their middle one, or the lower of two. Such a stray is left out, but wouldn't be noticed in a complex with a ligand, which nearly always has only one. In 189 reactions with no outer waters, ωB97M-V/def2-QZVPPD was 2.9 kJ/mol from the main method on average (4.2% of their free energies' mean size). In 189 reactions with no outer waters, ωB97M-V by Psi4 was 0.9 kJ/mol from the main method on average (1.3% of their free energies' mean size).", "runs": "The runs below include those on rival forms, whose warnings needn't apply to the forms that are used."}, "results": [{"model": "with 12 outer waters", "equation": "[Sc(H₂O)₇]³⁺ + C₃H₂O₄²⁻ ⇌ [Sc(C₃H₂O₄)(H₂O)₄]⁺ + 3 H₂O", "known_error": "Against 553 binding constants that were measured, or follow from measured constants, ωB97M-V's values with 12 outer waters were 2.5 powers of ten off on average (50% of their mean size), with a mean error of +1.8. The other methods' average misses were: PBE0-D3(BJ) 3.3, r²SCAN-D4 2.9, CCSD(T) 2.5 (on 131). Between like-charged cases that differ only in the ion or the ligand, the 2741 changes were off by 67% of their measured mean size, and 92% of the 1754 of a power of ten or more had the right sign. Within one oxidation state, the 2708 changes were off by 67% of their measured mean size, and 92% of the 1736 of a power of ten or more had the right sign. The check of ωB97M-V, whose marks were 2 powers of ten, 50% and 85%, was missed. For the 172 with a ligand that we class, like this one, as binding by two donors, the mean error was +2.3, with a standard deviation of 1.8. For the 22 with this case's charges, the mean error was +1.6, with a standard deviation of 1.7. For the 7 with this ion, the mean error was +0.7, with a standard deviation of 2.4. For the 6 with this ligand, the mean error was +1.2, with a standard deviation of 2.1.", "scatter": "Independent searches of one solute's outer waters scatter by about 6 kJ/mol, which here is a standard deviation of about 1.4 in the value.", "log₁₀ K of binding": {"ωB97M-V": 12.0, "PBE0-D3(BJ)": 16.2, "r²SCAN-D4": 13.3, "CCSD(T)": 14.3}, "agreement": "The 4 methods agree in sign, and span 4.2, or 35% of ωB97M-V's value. They share the structures and the model of the water, whose errors aren't in that spread."}, {"model": "with no outer waters", "equation": "[Sc(H₂O)₇]³⁺ + C₃H₂O₄²⁻ ⇌ [Sc(C₃H₂O₄)(H₂O)₄]⁺ + 3 H₂O", "known_error": "Against 553 binding constants that were measured, or follow from measured constants, ωB97M-V's values with no outer waters were 9.3 powers of ten off on average (185% of their mean size), with a mean error of +9.3. The other methods' average misses were: PBE0-D3(BJ) 10.0, r²SCAN-D4 10.1, LC-ωPBE-D3(BJ) 10.4, CCSD(T) 9.1 (on 188). Between like-charged cases that differ only in the ion or the ligand, the 2741 changes were off by 121% of their measured mean size, and 93% of the 1754 of a power of ten or more had the right sign. Within one oxidation state, the 2708 changes were off by 120% of their measured mean size, and 93% of the 1736 of a power of ten or more had the right sign. The check of ωB97M-V, whose marks were 2 powers of ten, 50% and 85%, was missed. For the 172 with a ligand that we class, like this one, as binding by two donors, the mean error was +9.8, with a standard deviation of 4.6. For the 22 with this case's charges, the mean error was +14.4, with a standard deviation of 6.3. For the 7 with this ion, the mean error was +13.3, with a standard deviation of 3.9. For the 6 with this ligand, the mean error was +11.8, with a standard deviation of 3.9.", "log₁₀ K of binding": {"ωB97M-V": 22.3, "PBE0-D3(BJ)": 24.0, "r²SCAN-D4": 22.7, "LC-ωPBE-D3(BJ)": 24.0, "CCSD(T)": 24.6}, "agreement": "The 5 methods agree in sign, and span 2.3, or 10% of ωB97M-V's value. They share the structures and the model of the water, whose errors aren't in that spread.", "in_another_continuum": {"ωB97M-V in C-PCM": 34.9}}], "free_energy's_parts_kJ_per_mol": {"ωB97M-V energy in a vacuum": -2272.3, "ωB97M-V SMD solvation": 2195.7, "B3LYP-D4 nuclear motion, with spin and symmetry": -50.6, "total with no outer waters": -127.3, "ωB97M-V change to the model with outer waters": 59.0, "total with 12 outer waters": -68.2}, "species": [{"species": "[Sc(H₂O)₇]³⁺", "spin": "singlet", "coordination_number": 7, "shape": "capped octahedral", "bonds_to_the_centre": [{"donor": "H₂O", "B3LYP-D4_lengths_Å": [2.16, 2.173, 2.178, 2.189, 2.195, 2.199, 2.212], "ωB97M-V_bond_orders": [0.38, 0.36, 0.37, 0.35, 0.35, 0.35, 0.33]}], "ωB97M-V_charges_e": {"Sc": 1.55, "H₂O, on average": 0.21}, "most_positive_proton": {"on": "O", "ωB97M-V_charge_e": 0.447, "B3LYP-D4_bond_length_Å": 0.972}, "ωB97M-V_levels_eV": {"highest filled": -12.753, "lowest empty": 0.235}, "ωB97M-V_dipole_D": 4.63, "ωB97M-V_SMD_solvation_energy_kJ_per_mol": -1905.3, "CCSD_T1_diagnostic": 0.0109, "B3LYP-D4_zero_point_energy_kJ_per_mol": 456.4, "symmetry_number": 3, "searched": {"relaxations by the learned potential": 264, "constitutions ranked by DFT": 11, "forms that DFT began to relax": 6}, "other_forms": [{"form": "[Sc(H₂O)₈]³⁺", "spin": "singlet", "shape": "square antiprismatic", "donors": {"H₂O": 8}, "free_energy_above_it_with_no_outer_waters_kJ_per_mol": {"ωB97M-V": 6.5, "PBE0-D3(BJ)": 12.3, "r²SCAN-D4": 4.6, "LC-ωPBE-D3(BJ)": 13.4}}, {"form": "[Sc(H₂O)₆]³⁺", "spin": "singlet", "shape": "octahedral", "donors": {"H₂O": 6}, "free_energy_above_it_with_no_outer_waters_kJ_per_mol": {"ωB97M-V": -2.6, "PBE0-D3(BJ)": -6.2, "r²SCAN-D4": 3.5, "LC-ωPBE-D3(BJ)": -10.1}}], "forms_compared_with_outer_waters": {"about": "Each is from its own search, and as DFT left it. Their free energies are by ωB97M-V and the learned potential's vibrations, and are unsure by about 10 kJ/mol. ", "forms": [{"form": "[Sc(H₂O)₇]³⁺", "spin": "singlet", "shape": "capped trigonal prismatic", "donors": {"H₂O": 7}, "free_energy_kJ_per_mol": 0}, {"form": "[Sc(H₂O)₈]³⁺", "spin": "singlet", "shape": "square antiprismatic", "donors": {"H₂O": 8}, "free_energy_kJ_per_mol": 9}]}, "its_clusters_with_outer_waters": [{"hydrogen_bonds_given_to_the_outer_waters": 12, "hydrogen_bonds_taken_from_them": 1, "ωB97M-V_charge_on_them_e": 0.93, "B3LYP-D4_bonds_to_the_centre_Å": {"H₂O": [2.141, 2.158, 2.164, 2.188, 2.199, 2.228, 2.256]}, "ωB97M-V_chemical_potential_less_that_with_no_outer_waters_kJ_per_mol": -60.4}, {"hydrogen_bonds_given_to_the_outer_waters": 13, "hydrogen_bonds_taken_from_them": 3, "ωB97M-V_charge_on_them_e": 0.87, "B3LYP-D4_bonds_to_the_centre_Å": {"H₂O": [2.143, 2.181, 2.2, 2.211, 2.22, 2.227, 2.238]}, "ωB97M-V_chemical_potential_less_that_with_no_outer_waters_kJ_per_mol": -45.9}]}, {"species": "C₃H₂O₄²⁻", "spin": "singlet", "ωB97M-V_most_negative_donor's_charge_e": -0.79, "ωB97M-V_levels_eV": {"highest filled": -9.178, "lowest empty": 1.145}, "ωB97M-V_dipole_D": 4.65, "ωB97M-V_SMD_solvation_energy_kJ_per_mol": -908.0, "CCSD_T1_diagnostic": 0.0183, "B3LYP-D4_zero_point_energy_kJ_per_mol": 134.9, "symmetry_number": 1, "searched": {"relaxations by the learned potential": 176, "constitutions ranked by DFT": 1, "forms that DFT began to relax": 2}, "its_clusters_with_outer_waters": [{"hydrogen_bonds_given_to_the_outer_waters": 0, "hydrogen_bonds_taken_from_them": 9, "ωB97M-V_charge_on_them_e": -0.65, "ωB97M-V_chemical_potential_less_that_with_no_outer_waters_kJ_per_mol": -29.5}, {"hydrogen_bonds_given_to_the_outer_waters": 0, "hydrogen_bonds_taken_from_them": 9, "ωB97M-V_charge_on_them_e": -0.65, "ωB97M-V_chemical_potential_less_that_with_no_outer_waters_kJ_per_mol": -34.2}, {"hydrogen_bonds_given_to_the_outer_waters": 0, "hydrogen_bonds_taken_from_them": 9, "ωB97M-V_charge_on_them_e": -0.63, "ωB97M-V_chemical_potential_less_that_with_no_outer_waters_kJ_per_mol": -34.3}]}, {"species": "[Sc(C₃H₂O₄)(H₂O)₄]⁺", "spin": "singlet", "coordination_number": 6, "shape": "octahedral", "opposite_each_other": ["H₂O and H₂O", "H₂O and carboxyl O of C₃H₂O₄", "H₂O and carboxyl O of C₃H₂O₄"], "bonds_to_the_centre": [{"donor": "carboxyl O of C₃H₂O₄", "B3LYP-D4_lengths_Å": [2.015, 2.025], "ωB97M-V_bond_orders": [0.57, 0.55]}, {"donor": "H₂O", "B3LYP-D4_lengths_Å": [2.164, 2.168, 2.175, 2.192], "ωB97M-V_bond_orders": [0.36, 0.36, 0.34, 0.33]}], "ωB97M-V_charges_e": {"Sc": 1.47, "C₃H₂O₄": -1.28, "H₂O, on average": 0.2}, "most_positive_proton": {"on": "O", "ωB97M-V_charge_e": 0.449, "B3LYP-D4_bond_length_Å": 0.971}, "ωB97M-V_levels_eV": {"highest filled": -10.144, "lowest empty": 0.402}, "ωB97M-V_dipole_D": 27.11, "ωB97M-V_SMD_solvation_energy_kJ_per_mol": -525.2, "CCSD_T1_diagnostic": 0.0164, "B3LYP-D4_zero_point_energy_kJ_per_mol": 394.5, "symmetry_number": 2, "searched": {"relaxations by the learned potential": 440, "constitutions ranked by DFT": 52, "forms that DFT began to relax": 14}, "other_forms": [{"form": "[Sc(C₃H₂O₄)(H₂O)₅]⁺", "spin": "singlet", "shape": "capped trigonal prismatic", "donors": {"carboxyl O of C₃H₂O₄": 2, "H₂O": 5}, "free_energy_above_it_with_no_outer_waters_kJ_per_mol": {"ωB97M-V": 6.6, "PBE0-D3(BJ)": 12.0, "r²SCAN-D4": 3.8, "LC-ωPBE-D3(BJ)": 13.8}}, {"form": "[Sc(C₃H₂O₄)(H₂O)₆]⁺", "spin": "singlet", "shape": "square antiprismatic", "donors": {"carboxyl O of C₃H₂O₄": 2, "H₂O": 6}, "free_energy_above_it_with_no_outer_waters_kJ_per_mol": {"ωB97M-V": 23.5, "PBE0-D3(BJ)": 35.8, "r²SCAN-D4": 19.6, "LC-ωPBE-D3(BJ)": 38.1}}], "B3LYP-D4_harmonic_wavenumbers_cm⁻¹": "37 47 55 72 81 84 96 109 118 119 128 134 148 153 164 188 240 255 265 266 288 326 361 379 385 392 400 457 488 490 496 522 556 651 719 804 958 969 978 1167 1294 1301 1383 1389 1562 1564 1570 1572 1636 1665 3045 3163 3739 3742 3746 3748 3817 3819 3824 3827", "B3LYP-D4_atoms_Å": "Sc 0.000 0.000 0.000; O -1.551 -1.283 -0.082; C -2.593 -1.495 0.666; O -3.567 -2.143 0.281; C -2.549 -0.942 2.086; C -2.037 0.487 2.250; O -0.993 0.827 1.559; O -2.591 1.252 3.042; H -3.535 -1.039 2.553; H -1.843 -1.585 2.644; O 1.567 1.483 0.278; O 1.150 -1.367 1.228; O -0.861 1.290 -1.510; O 1.117 -0.886 -1.665; H -1.589 0.982 -2.075; H 1.545 -1.756 -1.609; H 2.122 -1.364 1.242; H 1.650 2.058 1.056; H 2.432 1.467 -0.163; H 0.842 -0.767 -2.589; H -0.327 1.901 -2.044; H 0.872 -2.293 1.325", "forms_compared_with_outer_waters": {"about": "Each is from its own search, and as DFT left it. Their free energies are by ωB97M-V and the learned potential's vibrations, and are unsure by about 10 kJ/mol. ", "forms": [{"form": "[Sc(C₃H₂O₄)(H₂O)₄]⁺", "spin": "singlet", "shape": "octahedral", "donors": {"carboxyl O of C₃H₂O₄": 2, "H₂O": 4}, "free_energy_kJ_per_mol": 0}, {"form": "[Sc(C₃H₂O₄)(H₂O)₆]⁺", "spin": "singlet", "shape": "square antiprismatic", "donors": {"carboxyl O of C₃H₂O₄": 2, "H₂O": 6}, "free_energy_kJ_per_mol": 9}, {"form": "[Sc(C₃H₂O₄)(H₂O)₅]⁺", "spin": "singlet", "shape": "capped trigonal prismatic", "donors": {"carboxyl O of C₃H₂O₄": 2, "H₂O": 5}, "free_energy_kJ_per_mol": 13}]}, "its_clusters_with_outer_waters": [{"hydrogen_bonds_given_to_the_outer_waters": 8, "hydrogen_bonds_taken_from_them": 3, "ωB97M-V_charge_on_them_e": 0.52, "B3LYP-D4_bonds_to_the_centre_Å": {"carboxyl O of C₃H₂O₄": [2.066, 2.09], "H₂O": [2.119, 2.121, 2.146, 2.152]}, "ωB97M-V_chemical_potential_less_that_with_no_outer_waters_kJ_per_mol": -53.9}], "the_first_cluster's_B3LYP-D4_atoms_Å": "Sc 0.000 0.000 0.000; O -1.638 -1.282 -0.212; C -2.715 -1.432 0.484; O -3.751 -1.927 0.014; C -2.677 -1.025 1.949; C -2.117 0.361 2.248; O -1.129 0.778 1.545; O -2.607 1.024 3.179; H -3.673 -1.127 2.393; H -2.003 -1.739 2.456; O 1.355 1.579 0.399; O 0.965 -1.274 1.394; O -0.868 1.242 -1.528; O 1.181 -0.910 -1.544; H -1.455 0.771 -2.188; H 1.403 -1.878 -1.538; H 1.188 -0.904 2.295; H 1.433 2.005 1.293; H 2.027 1.954 -0.238; H 0.935 -0.702 -2.486; H -0.235 1.760 -2.085; H 1.523 -2.087 1.237; O 0.405 -0.318 -4.049; H -0.584 -0.326 -3.968; H 0.636 -0.895 -4.792; O -2.207 -0.023 -3.454; H -2.695 0.595 -4.048; H -2.845 -0.742 -3.207; O -1.103 3.274 3.630; H -1.673 2.473 3.490; H -1.193 3.490 4.571; O -1.193 -3.515 -1.841; H -1.387 -2.690 -1.339; H -1.499 -3.332 -2.742; O 1.447 -0.136 3.745; H 1.496 0.826 3.520; H 2.302 -0.350 4.147; O 0.968 2.240 -3.291; H 0.762 2.934 -3.935; H 0.881 1.382 -3.771; O 1.379 2.486 2.916; H 0.488 2.831 3.203; H 2.034 3.128 3.231; O 2.982 2.523 -1.467; H 3.714 1.919 -1.665; H 2.349 2.424 -2.220; O 1.480 -3.585 -1.617; H 1.919 -3.989 -2.381; H 0.500 -3.685 -1.762; O 2.374 -3.486 0.949; H 2.132 -3.636 0.004; H 3.330 -3.324 0.944; O -3.996 -1.930 -2.707; H -3.790 -2.815 -3.045; H -3.884 -1.999 -1.724; O -3.540 1.734 -5.104; H -3.068 1.892 -5.937; H -3.619 2.613 -4.701"}], "run_times": ["a search by a learned potential (OrbMol-v2, with a cheap continuum), with single points by B3LYP-D4 in C-PCM water in PySCF, 3 runs (3 to 28 atoms): 18 to 490 s each on 8 vCPUs (AMD EPYC).", "relaxation of the likeliest forms by B3LYP-D4 in C-PCM water, in PySCF (28 atoms): 614 s on 8 vCPUs (AMD EPYC).", "a search by a learned potential (OrbMol-v2, with a cheap continuum), with single points and forces by B3LYP-D4 in C-PCM water in PySCF (28 atoms): 324 s on 8 vCPUs (AMD EPYC).", "relaxation of the likeliest forms by B3LYP-D4 in C-PCM water, in PySCF, 2 runs (3 to 9 atoms): 17 to 71 s each on 4 vCPUs (AMD EPYC).", "vibrations by B3LYP-D4 in C-PCM water, in PySCF, 2 runs (3 to 9 atoms): 5 to 139 s each on 4 vCPUs (AMD EPYC).", "def2-TZVPD single points in PySCF, in four functionals in SMD water, and in ωB97M-V also in C-PCM and a vacuum, 8 runs (3 to 25 atoms): 11 to 848 s each on 4 vCPUs (AMD EPYC, Intel Xeon).", "vibrations by B3LYP-D4 in C-PCM water, in PySCF, 6 runs (19 to 28 atoms): 213 to 1,533 s each on 16 vCPUs (AMD EPYC, Intel Xeon).", "a search of outer waters by a learned potential (OrbMol-v2, with a cheap continuum), 11 runs (45 to 64 atoms): 739 to 1,894 s each on 32 vCPUs (AMD EPYC, Intel Xeon).", "relaxation with outer waters by B3LYP-D4 in C-PCM water, in PySCF, 8 runs (45 to 61 atoms): 764 to 1,147 s each on 16 vCPUs (AMD EPYC, Intel Xeon).", "def2-TZVPD single points in PySCF, in three functionals in SMD water, 8 runs (58 to 64 atoms): 650 to 1,331 s each on 32 vCPUs (AMD EPYC, Intel Xeon).", "vibrations with outer waters by B3LYP-D4 in C-PCM water, in PySCF, 10 runs (45 to 58 atoms): 1,426 to 2,976 s each on 32 vCPUs (AMD EPYC, Intel Xeon).", "def2-TZVPD single points in PySCF, in three functionals in SMD water, 3 runs (45 atoms): 601 to 664 s each on 16 vCPUs (AMD EPYC).", "a search by a learned potential (OrbMol-v2, with a cheap continuum), with single points by B3LYP-D4 in C-PCM water in PySCF (31 atoms): 802 s on 16 vCPUs (AMD EPYC).", "relaxation of the likeliest forms by B3LYP-D4 in C-PCM water, in PySCF, 2 runs (28 to 31 atoms): 1,066 to 1,149 s each on 16 vCPUs (AMD EPYC).", "a search by a learned potential (OrbMol-v2, with a cheap continuum), with single points and forces by B3LYP-D4 in C-PCM water in PySCF (31 atoms): 776 s on 16 vCPUs (AMD EPYC).", "def2-TZVPD single points in PySCF, in four functionals in SMD water, and in ωB97M-V also in C-PCM and a vacuum, 6 runs (25 to 31 atoms): 704 to 1,228 s each on 8 vCPUs (AMD EPYC, Intel Xeon).", "a search for forms with more bound waters by a learned potential (OrbMol-v2, with a cheap continuum), with single points by B3LYP-D4 in C-PCM water in PySCF (28 atoms): 129 s on 8 vCPUs (Intel Xeon).", "relaxation with outer waters by B3LYP-D4 in C-PCM water, in PySCF, 3 runs (61 to 64 atoms): 1,026 to 2,330 s each on 32 vCPUs (AMD EPYC, Intel Xeon)."]}